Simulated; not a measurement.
{"formula": "AgPdSn2F11", "space_group": "C2/m", "property": "phonon spectrum", "method": {"name": "harmonic phonons by finite displacements in r²SCAN", "program": "Our DFT code for the forces and phonopy 4.13 for the interpolation, with our own scripts for the force constants and sums", "known_error": "In our tests of r²SCAN, 11 of 136 crystals with a measured structure had an imaginary mode, and in 7 crystals whose lowest mode was at 20i to 73i cm⁻¹, VASP's lay within 9 cm⁻¹ of it."}, "notes": ["The force constants are from frozen waves at 6 distinct wavevectors, on a superlattice that is at least 11 Å across.", "The LO–TO splitting is from Born charges and ε∞ found by perturbation theory in our DFT code with PBEsol+U, on the crystal as relaxed in PBEsol+U, with a U of 3.5 eV on Pd, so the longitudinal modes and the highest frequency are less sure than the rest.", "The optical frequencies at Γ are without the shift of the longitudinal modes.", "The zone's boundary is listed only where a wave doubles the cell.", "The dispersion's lines are in the reciprocal axes of the conventional cell, and run from Γ up to the wave that doubles the primitive cell. A point with * is interpolated, which is least sure for the lowest branches, and can make a real mode imaginary. At ζ = 0 the longitudinal modes have their shift for that direction.", "A negative frequency is an imaginary one.", "Wavevectors q are in the reciprocal axes of the conventional cell.", "The values leave out spin–orbit coupling.", "The remaining notes are on the crystal's structure and ground state.", "r²SCAN can choose the wrong magnetic order, or give one to a crystal that really has none."], "caution": "Some of these results are doubtful; see the notes after them.", "structure": {"cell": {"a": 9.207, "b": 6.917, "c": 7.738, "beta": 114.21}, "sites": [["Ag", "2a", 0, 0, 0], ["Pd", "2c", 0, 0, 0.5], ["Sn", "4i", 0.491, 0, 0.7629], ["F", "2d", 0, 0.5, 0.5], ["F", "4g", 0, 0.336, 0], ["F", "4i", 0.2587, 0, 0.666], ["F", "4i", 0.2802, 0, 0.1246], ["F", "8j", 0.0234, 0.215, 0.3084]], "relaxed_in": "r²SCAN", "starting_structure": "a calculated one from the Open Quantum Materials Database"}, "values": {"has_imaginary_modes": true, "most_imaginary_frequency_cm-1": -38, "most_imaginary_at": "Γ", "highest_frequency_cm-1": 642, "optical_frequencies_at_gamma_cm-1": [-38, 23, 40, 71, 73, 80, 110, 114, 116, 119, 125, 141, 152, 157, 159, 161, 180, 182, 203, 205, 211, 220, 237, 246, 252, 256, 270, 308, 330, 362, 366, 383, 456, 466, 475, 494, 504, 538, 578, 584, 612, 614], "highest_longitudinal_frequency_at_gamma_cm-1": 642, "frequencies_at_zone_boundary_cm-1": {"q = (1/2, 1/2, 0)": [-24, 31, 35, 56, 60, 70, 79, 86, 100, 100, 107, 118, 124, 127, 139, 146, 153, 153, 156, 176, 193, 196, 209, 215, 219, 231, 234, 262, 262, 267, 307, 334, 359, 373, 386, 446, 473, 499, 500, 530, 545, 570, 588, 610, 630], "q = (1, 0, 0)": [-24, 32, 34, 45, 48, 55, 83, 98, 100, 105, 114, 117, 128, 130, 135, 144, 152, 156, 163, 173, 178, 195, 202, 203, 228, 232, 254, 257, 260, 286, 312, 333, 362, 366, 384, 465, 475, 494, 504, 513, 541, 578, 584, 614, 617], "q = (1/2, 1/2, 1/2)": [-3, 32, 41, 48, 64, 75, 80, 82, 89, 99, 116, 118, 122, 138, 141, 153, 156, 166, 171, 193, 194, 199, 208, 210, 218, 222, 238, 250, 264, 268, 289, 324, 380, 389, 392, 421, 471, 480, 500, 542, 548, 575, 592, 611, 620], "q = (0, 0, 1/2)": [19, 32, 35, 42, 44, 53, 71, 77, 78, 98, 114, 114, 115, 126, 139, 148, 156, 161, 190, 196, 200, 202, 215, 217, 226, 228, 240, 251, 256, 300, 301, 308, 373, 381, 428, 438, 464, 477, 496, 500, 543, 584, 600, 614, 621], "q = (1, 0, 1/2)": [41, 41, 44, 57, 62, 65, 90, 92, 102, 109, 112, 115, 117, 128, 128, 135, 143, 158, 183, 190, 192, 194, 203, 210, 224, 248, 251, 256, 258, 283, 292, 303, 375, 381, 408, 428, 464, 495, 504, 526, 542, 578, 584, 615, 621]}, "dispersion_cm-1": {"(ζ, 0, 0)": {"ζ = 0": [-38, 0, 0, 0, 23, 40, 71, 73, 80, 111, 115, 116, 119, 125, 142, 153, 157, 159, 161, 180, 194, 203, 205, 211, 226, 237, 246, 255, 256, 273, 308, 330, 362, 366, 383, 456, 466, 477, 494, 506, 538, 578, 594, 614, 642], "ζ = 1/2*": [-11, 24, 25, 30, 43, 60, 70, 94, 97, 102, 113, 115, 121, 129, 135, 141, 154, 157, 164, 180, 181, 202, 204, 217, 232, 236, 254, 255, 256, 273, 311, 332, 362, 368, 384, 466, 467, 487, 494, 512, 546, 571, 590, 610, 633], "ζ = 1": [-24, 32, 34, 45, 48, 55, 83, 98, 100, 105, 114, 117, 128, 130, 135, 144, 152, 156, 163, 173, 178, 195, 202, 203, 228, 232, 254, 257, 260, 286, 312, 333, 362, 366, 384, 465, 475, 494, 504, 513, 541, 578, 584, 614, 617]}, "(0, ζ, 0)": {"ζ = 0": [-38, 0, 0, 0, 23, 40, 71, 74, 80, 110, 114, 116, 125, 130, 141, 153, 159, 161, 175, 180, 182, 203, 205, 211, 220, 237, 247, 252, 256, 270, 308, 342, 362, 366, 395, 456, 475, 494, 504, 535, 538, 578, 584, 612, 614], "ζ = 1/2*": [-8, 24, 31, 39, 61, 66, 85, 91, 96, 97, 109, 117, 124, 129, 145, 146, 151, 154, 162, 175, 193, 196, 202, 208, 218, 221, 234, 262, 264, 275, 305, 335, 359, 372, 387, 455, 471, 498, 503, 533, 549, 580, 583, 612, 614], "ζ = 1": [-24, 32, 34, 45, 48, 55, 83, 98, 100, 105, 114, 117, 128, 130, 135, 144, 152, 156, 163, 173, 178, 195, 202, 203, 228, 232, 254, 257, 260, 286, 312, 333, 362, 366, 384, 465, 475, 494, 504, 513, 541, 578, 584, 614, 617]}, "(0, 0, ζ)": {"ζ = 0": [-38, 0, 0, 0, 27, 44, 71, 73, 80, 110, 114, 116, 119, 125, 149, 153, 157, 159, 167, 180, 202, 203, 205, 211, 220, 237, 246, 256, 261, 299, 308, 330, 362, 383, 392, 456, 466, 477, 494, 517, 538, 578, 602, 614, 619], "ζ = 1/4*": [-28, 24, 25, 40, 43, 57, 62, 75, 87, 99, 101, 114, 120, 127, 146, 151, 155, 158, 180, 189, 195, 207, 208, 216, 223, 239, 243, 246, 259, 300, 308, 315, 369, 382, 406, 451, 465, 477, 495, 508, 541, 581, 601, 614, 620], "ζ = 1/2": [19, 32, 35, 42, 44, 53, 71, 77, 78, 98, 114, 114, 115, 126, 139, 148, 156, 161, 190, 196, 200, 202, 215, 217, 226, 228, 240, 251, 256, 300, 301, 308, 373, 381, 428, 438, 464, 477, 496, 500, 543, 584, 600, 614, 621]}}, "density_of_states": {"bin_width_cm-1": 40, "percent_of_modes": [6, 9, 11, 13, 9, 10, 8, 3, 2, 6, 1, 4, 4, 4, 4, 4, 0], "percent_imaginary": 1.1}, "mean_frequency_cm-1": null, "zero_point_energy_meV_per_atom": null, "vibrational_entropy_J_per_K_mol_atoms": null, "isochoric_heat_capacity_J_per_K_mol_atoms": null}, "ground_state": {"method": "r²SCAN", "program": "our DFT code", "energy_above_hull_meV_per_atom": 23, "magnetic_order": "antiferromagnetic"}, "notes_on_the_results": {"notes": ["There are imaginary modes at 4 of the 6 wavevectors that were calculated. The lowest calculated mode is 38i cm⁻¹ at Γ. It has 100% of its kinetic energy on F. F moves furthest. So the crystal would distort at 0 K, unless zero-point motion prevents it. Heat can make such a structure stable, which harmonic phonons can't show.", "The sums over the modes don't count as values, since they need every mode to be real. With every imaginary mode, which is 1.1% of all, taken as a real one of the same size, the sums over the zone give a mean frequency of 255 cm⁻¹, a zero-point energy of 47.4 meV per atom, and at 298 K an entropy of 29.5 and a heat capacity of 21.3 J/(K·mol of atoms). The lowest gap in the spectrum runs from 342 to 359 cm⁻¹.", "The forces are those of its calculated antiferromagnetic order at 0 K.", "The remaining notes are on the crystal's structure and ground state.", "Without a U, the gap in r²SCAN of a compound with moments on an open d shell can be several times too narrow."]}, "run_times": {"this_property": ["Our DFT code, r²SCAN single point, 128 runs (spin-polarised): from 49 s (30 atoms, 144 k-points) to 6.8 min (60 atoms, 72 k-points) on 16 vCPUs, summing to 6.9 h.", "Our DFT code, PBEsol+U single point (30 atoms, 30 k-points, spin-polarised): 32 s on 4 vCPUs (AMD EPYC).", "Our DFT code, PBEsol+U single point, 2 runs (30 atoms, spin-polarised): 26 s (96 k-points) and 33 s (120 k-points) on 16 vCPUs (AMD EPYC).", "Our DFT code, PBEsol+U relaxation (30 atoms, 50 k-points, spin-polarised, 7 steps): 35 s on 16 vCPUs (AMD EPYC).", "Our DFT code, PBEsol+U single point with band energies, 3 runs (30 atoms, 96 k-points, spin-polarised): from 23 s (bands at 15 k-points) to 2.0 min (bands at 105 k-points) on 16 vCPUs (AMD EPYC), summing to 3.1 min.", "Our DFT code, PBEsol+U DFPT permittivity and Born charges with their ground state (30 atoms, 50 k-points, further k-points of its own for the field's response, spin-polarised): 2.9 min on 16 vCPUs (AMD EPYC).", "phonopy, phonon spectrum and thermal properties from given force constants (15 atoms): 4 s on 4 vCPUs (AMD EPYC).", "phonopy, phonon density of states from given force constants (15 atoms): 3 s on 4 vCPUs (AMD EPYC).", "phonopy, phonon dispersion from given force constants (15 atoms): 2 s on 4 vCPUs (AMD EPYC).", "Together these used 113 vCPU-hours."]}}